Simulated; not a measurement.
{"material": "amorphous SiO₂/largely crystalline HfO₂ with an oxide layer of 75% Sc and 25% C", "family": "dipole layers between amorphous silica and largely crystalline hafnia", "design": {"dopant": "Sc", "codopant": "C", "share": 25}, "added_cations_1e14_per_cm2": {"C": 1.81, "Sc": 5.44}, "method": "Learned potentials made this structure. NEP89 quenched the two films, and PET-MAD relaxed them, and then, with every mass set to 25 u, melted the middle of the stack at 5000 K, held it at 3200 K for 4.5 ps, cooled it to 1400 K in 9 ps and then to 100 K, and relaxed it. r²SCAN at 500 eV (PAW, Γ point, dipole correction) then relaxed it for up to 12 steps, towards 0.12 eV/Å. Atoms tagged 0 stayed where the potentials put them, and those tagged 2 moved as one body. The undoped stacks' and crystalline oxides' values were calculated beforehand in the DFT code, with the same PAW files. A threshold shift is the vacuum step of a blank, which is the same stack with a layer of HfO₂, less this stack's. In trials with C alone, no chain of bonds joined the silica to the hafnia in 12 of 16 cells. The shift of such a cell is that of two separate faces with the oxide between them, and not of a bonded gate stack. About half of the carbon was free CO₂.", "check_against_measurements": "This method missed its check: for six elements, differences between mean shifts were 0.32 V off, where 0.25 was allowed and predicting no change gives 0.44. That supports a large change's direction, and not its size. The other quantities are unchecked. No measured shift was compared for C. Measured with Sc alone, in other stacks: −0.05 V for a whole film of its oxide, with fixed charge taken out (Adachi et al., ECS Transactions 11(4), 157, 2007).", "limits": "There is no silicon channel, gate metal or fixed charge, and the layer was put at the interface by hand. The potentials have no explicit long-range electrostatics. PET-MAD's energies favour large dipoles more than r²SCAN's do, so it probably exaggerates differences between layers. The slab's free faces can set its gap. The melt's height is fixed by an assumed volume for each oxide, which the added thickness mostly repeats.", "note": "This is one small glass. Its step scatters from glass to glass by 0.6 to 1.2 V, depending on the layer, so only the mean of many is a prediction. A state's shares are as the DFT code divides it among the atoms, and another division would give other shares.", "zero_of_the_shifts": "The blank only adds HfO₂ to HfO₂, which should shift nothing, yet its vacuum step lies 0.26 ± 0.05 V from that of the stack with no layer, for an unknown cause. So the zero of these shifts is unsure by about that much, and those from the blank were mostly more negative than the measured ones. This layer's mean shift is negative from the blank and positive from the stack with no layer, so the calculation doesn't show which way it moves a threshold.", "threshold_shift_of_all_cells_V": {"mean": -0.112, "standard_error": 0.085, "cells": 128, "mean_from_the_stack_with_no_layer": 0.152}, "r2SCAN": {"vacuum_step_hafnia_less_silica_eV": -1.42, "slab_gap_eV": 4.145, "highest_filled_state_shares": {"O": 0.92, "Si": 0.01, "Hf": 0.06, "Sc": 0.01, "C": 0.0}, "lowest_empty_state_shares": {"O": 0.4, "Si": 0.0, "Hf": 0.59, "Sc": 0.01, "C": 0.0}, "threshold_shift_V": 0.318, "largest_force_left_eV_per_angstrom": 0.886, "dopants": {"C": {"effective_coordination_number": 2.48, "oxygen_bond_angstrom": 1.225, "share_of_its_oxygens_on_Si": 0.0, "share_of_its_oxygens_on_Hf": 0.2}, "Sc": {"effective_coordination_number": 5.04, "oxygen_bond_angstrom": 2.072, "share_of_its_oxygens_on_Si": 0.39, "share_of_its_oxygens_on_Hf": 0.52}}, "Si_O_Si_bridges": 42, "oxygens_on_one_Si": 11, "O_O_bonds": 0}, "structure_from_the_learned_potentials": {"cell_angstrom": [10.5, 10.5, 29.0], "elements": "O Si O Si O O Si Si O Si O Si O O O O Si O O O O Si Si O O O Si O O O O O Si O O O O Si O O O O Si O O Si Si Si O O O Si O O Si O O O O O O Si Si O O O O O Si Si Si Si O O O O O Hf O Hf O Hf O O O O Hf O O O Hf O O O Hf Hf O O O O O Hf O O O Hf O O O O O Hf Hf Hf Hf Hf Hf O O Hf O O O O Hf Hf O Hf O O Hf O Hf O O O O Hf Hf Hf O O O O O O Sc C Sc O O O Sc O O C O O Sc O O O O Sc Sc", "tags": "110001111000001110101000011001101010100010010100000011001001111111111100121211121111221212211211111221221222122112122122212212122222111122121211111111111111111111111", "positions_angstrom": [[3.168, 10.27, 13.091], [7.565, 3.654, 10.666], [5.775, 4.204, 5.529], [0.482, 7.724, 6.173], [7.397, 4.171, 7.539], [2.84, 3.694, 9.959], [5.577, 10.468, 10.762], [3.76, 8.945, 12.328], [7.439, 3.007, 14.63], [7.151, 4.893, 6.092], [1.87, 5.605, 8.408], [2.647, 4.184, 8.418], [4.549, 8.046, 6.43], [10.038, 4.964, 7.404], [6.954, 2.598, 9.613], [7.086, 5.126, 10.184], [6.341, 6.49, 9.818], [0.224, 9.252, 5.628], [7.475, 7.676, 9.754], [6.677, 8.81, 7.543], [7.082, 3.383, 12.181], [1.114, 0.074, 6.081], [10.056, 5.0, 5.773], [2.691, 8.866, 8.334], [0.391, 0.531, 7.449], [9.156, 5.475, 12.424], [2.553, 3.846, 11.563], [0.072, 7.45, 7.748], [1.223, 1.496, 5.3], [10.282, 5.908, 9.958], [0.345, 0.837, 12.375], [8.544, 4.627, 5.268], [2.896, 9.675, 9.72], [0.797, 4.043, 5.292], [2.827, 2.407, 12.283], [3.434, 2.932, 5.584], [6.883, 10.196, 9.842], [5.918, 7.465, 7.062], [4.088, 4.281, 7.683], [10.306, 6.548, 5.29], [3.837, 7.494, 13.083], [8.363, 1.619, 7.634], [0.286, 5.98, 8.429], [1.008, 4.327, 11.724], [2.669, 10.062, 6.134], [8.346, 3.477, 15.869], [9.507, 0.617, 8.256], [7.537, 9.067, 8.889], [5.611, 6.534, 8.354], [2.092, 7.518, 6.121], [8.942, 9.605, 8.361], [4.738, 3.371, 6.486], [5.756, 1.222, 11.706], [9.803, 1.064, 9.802], [7.131, 2.637, 8.024], [1.788, 3.089, 7.546], [9.19, 3.632, 10.593], [5.706, 2.26, 7.257], [6.842, 6.506, 6.124], [4.096, 8.333, 17.907], [4.292, 10.497, 9.732], [0.426, 0.655, 10.863], [4.624, 6.186, 12.412], [5.196, 6.632, 10.957], [3.532, 4.978, 12.223], [2.837, 8.678, 11.002], [5.271, 9.24, 11.809], [1.687, 0.23, 9.979], [3.051, 1.366, 13.539], [10.051, 4.873, 11.225], [1.808, 2.898, 5.908], [3.081, 8.616, 6.768], [7.312, 0.334, 18.079], [2.089, 9.093, 23.728], [8.889, 2.774, 19.793], [5.589, 9.091, 23.724], [5.594, 0.276, 20.072], [0.326, 7.018, 19.56], [9.069, 8.115, 19.791], [3.84, 2.694, 23.29], [0.553, 3.264, 18.751], [3.899, 1.504, 19.487], [3.863, 5.501, 18.084], [0.239, 5.659, 18.029], [3.842, 4.163, 21.899], [7.342, 4.162, 21.908], [5.823, 4.528, 17.982], [2.098, 6.65, 23.672], [3.02, 2.78, 18.31], [0.339, 4.166, 21.911], [7.339, 2.689, 23.294], [0.12, 8.312, 17.843], [5.639, 8.134, 19.88], [9.089, 6.649, 23.679], [3.898, 6.941, 19.56], [0.241, 1.499, 19.597], [2.112, 7.978, 19.383], [5.728, 6.142, 16.482], [2.483, 6.998, 16.106], [2.093, 3.842, 23.72], [7.344, 1.437, 21.708], [5.639, 9.547, 18.368], [3.848, 6.691, 21.714], [0.332, 1.44, 21.713], [9.139, 5.539, 20.122], [5.592, 5.28, 22.196], [0.337, 9.412, 21.914], [7.342, 6.69, 21.717], [7.612, 8.522, 15.12], [3.838, 9.411, 21.907], [9.088, 3.841, 23.728], [9.26, 4.297, 18.538], [2.007, 4.528, 18.082], [3.841, 7.942, 23.3], [2.108, 8.526, 17.238], [0.339, 7.945, 23.307], [9.09, 5.282, 22.203], [2.102, 5.517, 20.027], [5.591, 1.398, 23.66], [7.34, 7.942, 23.304], [3.838, 1.436, 21.708], [9.095, 0.218, 20.038], [7.342, 9.409, 21.909], [5.591, 6.647, 23.673], [9.061, 9.581, 18.223], [0.338, 2.694, 23.298], [4.362, 0.566, 17.781], [5.59, 0.025, 22.191], [0.342, 6.692, 21.722], [9.088, 9.093, 23.732], [2.088, 0.029, 22.196], [5.587, 3.839, 23.72], [7.353, 7.01, 19.671], [7.325, 8.304, 17.865], [4.484, 1.745, 14.3], [5.666, 2.832, 19.286], [2.088, 1.402, 23.664], [9.088, 0.029, 22.197], [7.261, 1.64, 19.584], [2.093, 5.282, 22.198], [2.075, 0.632, 19.997], [9.086, 1.398, 23.671], [10.21, 8.732, 11.336], [5.002, 3.637, 16.43], [7.669, 3.369, 17.406], [2.475, 4.158, 16.168], [3.858, 5.64, 15.843], [10.354, 8.54, 12.493], [0.322, 0.936, 15.799], [10.358, 0.642, 17.854], [7.646, 5.709, 18.131], [2.025, 1.69, 14.77], [7.586, 4.85, 13.486], [8.373, 5.123, 15.502], [9.034, 10.06, 15.88], [8.018, 9.737, 15.097], [5.762, 5.729, 13.464], [5.673, 5.574, 19.951], [7.477, 6.83, 16.304], [10.492, 8.351, 13.609], [1.73, 10.129, 16.27], [7.464, 0.11, 14.366], [9.775, 2.779, 16.063], [3.568, 2.332, 16.236], [6.368, 1.702, 13.47]]}, "structure_after_r2SCAN": {"cell_angstrom": [10.5, 10.5, 29.0], "elements": "O Si O Si O O Si Si O Si O Si O O O O Si O O O O Si Si O O O Si O O O O O Si O O O O Si O O O O Si O O Si Si Si O O O Si O O Si O O O O O O Si Si O O O O O Si Si Si Si O O O O O Hf O Hf O Hf O O O O Hf O O O Hf O O O Hf Hf O O O O O Hf O O O Hf O O O O O Hf Hf Hf Hf Hf Hf O O Hf O O O O Hf Hf O Hf O O Hf O Hf O O O O Hf Hf Hf O O O O O O Sc C Sc O O O Sc O O C O O Sc O O O O Sc Sc", "tags": "110001111000001110101000011001101010100010010100000011001001111111111100121211121111221212211211111221221222122112122122212212122222111122121211111111111111111111111", "positions_angstrom": [[3.399, 10.436, 13.02], [7.583, 3.724, 10.594], [5.775, 4.204, 5.529], [0.482, 7.724, 6.173], [7.397, 4.171, 7.539], [2.834, 3.694, 9.935], [5.607, 10.524, 10.686], [3.849, 9.058, 12.285], [7.648, 3.176, 14.487], [7.151, 4.893, 6.092], [1.87, 5.605, 8.408], [2.647, 4.184, 8.418], [4.549, 8.046, 6.43], [10.038, 4.964, 7.404], [6.951, 2.63, 9.606], [7.132, 5.184, 10.106], [6.351, 6.526, 9.796], [0.224, 9.252, 5.628], [7.478, 7.707, 9.774], [6.677, 8.81, 7.543], [7.059, 3.533, 12.099], [1.114, 0.074, 6.081], [10.056, 5.0, 5.773], [2.691, 8.866, 8.334], [0.391, 0.531, 7.449], [9.121, 5.512, 12.344], [2.538, 3.901, 11.514], [0.072, 7.45, 7.748], [1.223, 1.496, 5.3], [10.297, 5.939, 9.962], [0.388, 0.857, 12.402], [8.544, 4.627, 5.268], [2.905, 9.732, 9.691], [0.797, 4.043, 5.292], [3.001, 2.514, 12.199], [3.434, 2.932, 5.584], [6.908, 10.249, 9.777], [5.918, 7.465, 7.062], [4.088, 4.281, 7.683], [10.306, 6.548, 5.29], [3.88, 7.612, 13.068], [8.363, 1.619, 7.634], [0.286, 5.98, 8.429], [0.973, 4.278, 11.707], [2.669, 10.062, 6.134], [8.738, 3.664, 15.566], [9.507, 0.617, 8.256], [7.537, 9.067, 8.889], [5.611, 6.534, 8.354], [2.092, 7.518, 6.121], [8.942, 9.605, 8.361], [4.738, 3.371, 6.486], [5.796, 1.278, 11.613], [9.809, 1.044, 9.815], [7.131, 2.637, 8.024], [1.788, 3.089, 7.546], [9.2, 3.646, 10.532], [5.706, 2.26, 7.257], [6.842, 6.506, 6.124], [4.538, 8.909, 17.339], [4.312, 10.529, 9.671], [0.418, 0.593, 10.883], [4.533, 6.264, 12.33], [5.218, 6.673, 10.936], [3.389, 5.158, 12.089], [2.862, 8.767, 11.01], [5.345, 9.265, 11.706], [1.721, 0.302, 9.986], [3.408, 1.534, 13.436], [10.048, 4.878, 11.196], [1.808, 2.898, 5.908], [3.081, 8.616, 6.768], [7.783, 0.852, 17.577], [2.584, 9.747, 23.227], [9.482, 3.346, 19.429], [6.084, 9.745, 23.222], [6.101, 0.882, 19.556], [0.793, 7.59, 19.086], [9.51, 8.715, 19.332], [4.334, 3.348, 22.789], [1.026, 3.794, 18.042], [4.392, 2.139, 19.04], [4.429, 5.998, 17.68], [0.628, 6.22, 17.559], [4.337, 4.817, 21.398], [7.836, 4.816, 21.407], [6.27, 5.049, 17.635], [2.592, 7.304, 23.171], [3.544, 3.48, 17.94], [0.833, 4.82, 21.41], [7.833, 3.343, 22.793], [0.547, 8.786, 17.383], [6.078, 8.739, 19.358], [9.583, 7.303, 23.178], [4.333, 7.541, 19.045], [0.757, 2.073, 19.027], [2.571, 8.606, 18.9], [6.263, 6.688, 15.989], [2.802, 7.092, 16.095], [2.587, 4.496, 23.218], [7.838, 2.091, 21.207], [6.082, 10.124, 17.859], [4.342, 7.346, 21.212], [0.826, 2.094, 21.212], [9.632, 6.162, 19.654], [6.086, 5.935, 21.695], [0.831, 10.066, 21.413], [7.837, 7.344, 21.216], [8.264, 8.686, 14.529], [4.332, 10.066, 21.406], [9.582, 4.495, 23.226], [9.75, 4.844, 18.145], [2.464, 5.215, 17.439], [4.335, 8.597, 22.799], [2.499, 8.914, 16.708], [0.834, 8.599, 22.806], [9.584, 5.936, 21.702], [2.55, 6.157, 19.493], [6.085, 2.052, 23.159], [7.834, 8.596, 22.803], [4.333, 2.091, 21.207], [9.584, 0.832, 19.504], [7.836, 10.063, 21.408], [6.085, 7.302, 23.172], [9.527, 10.1, 17.748], [0.832, 3.348, 22.797], [4.792, 1.187, 17.306], [6.085, 0.679, 21.69], [0.836, 7.346, 21.221], [9.582, 9.747, 23.231], [2.582, 0.683, 21.695], [6.081, 4.494, 23.219], [7.802, 7.603, 19.182], [7.786, 8.801, 17.362], [4.859, 1.926, 14.118], [6.172, 3.42, 18.906], [2.582, 2.056, 23.163], [9.582, 0.683, 21.696], [7.819, 2.23, 19.036], [2.587, 5.936, 21.696], [2.574, 1.255, 19.52], [9.58, 2.053, 23.17], [10.35, 9.061, 11.028], [5.534, 4.192, 16.016], [8.206, 3.661, 17.168], [3.034, 4.569, 15.636], [4.476, 6.021, 15.355], [10.614, 8.598, 12.086], [0.684, 1.157, 15.191], [10.958, 1.045, 17.334], [8.089, 6.159, 17.732], [2.475, 1.986, 14.69], [7.548, 4.984, 13.436], [8.71, 5.308, 15.22], [9.398, 10.362, 15.458], [8.483, 9.941, 14.623], [5.565, 5.734, 13.463], [6.161, 6.2, 19.517], [8.057, 7.202, 15.925], [10.873, 8.13, 13.107], [1.901, 10.099, 15.382], [7.827, 0.269, 13.923], [10.128, 2.928, 15.454], [4.063, 2.832, 15.936], [6.668, 1.832, 13.255]]}, "run_times": ["melt and quench of 2 cells with the learned potential PET-MAD, 64 runs (165 atoms): 2,082 to 5,912 s each on 4 vCPUs (AMD EPYC, Intel Xeon).", "r²SCAN relaxation, 128 runs (165 atoms): 123 to 1,053 s each on 16 vCPUs (AMD EPYC, Intel Xeon).", "HSE06 single point, 4 runs (165 atoms): 531 to 640 s each on 16 vCPUs (AMD EPYC, Intel Xeon)."]}